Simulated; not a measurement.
{"formula": "Zr4Cu3As8", "space_group": "P-4m2", "property": "orbital make-up of the electronic states", "method": {"name": "r²SCAN, with Löwdin's projections of the states", "program": "our DFT code", "known_error": "In our tests on 61 crystals, our DFT code and VASP agreed within 0.05 eV on a centre and 1 point on a share nine times in ten, but another choice of orbitals often changes a share by 10 to 60% of itself, and typically moves a centre by 0.1 eV, or by 0.3 for an early metal's d and 0.7 for a metal's p."}, "notes": ["Our DFT code projects the states on free atoms' orbitals, made orthogonal by Löwdin's method, and our own script averages over energy, so counts and shares are approximate.", "A shell's centre is the mean energy of the middle 80% of its filled states, over all its element's atoms, and its marks are the means around their 10% and 90% points. Its count includes its share of the bonds, so a formally empty shell has one too.", "Energies are from the Fermi level, and states are counted down to −12 eV, or −17 for Zr 4d, As 4s and As 4p. A shell may have gaps between its marks, so its centre is a mean and needn't be a level. Weight in a distant band can pull a mark far out, and the centre too.", "Densities of states are of both spins, and are converged to about 5%, except beside narrow peaks and in dips. Those at the Fermi level are averaged over about 0.1 eV, so beside a steep edge they take in its tail.", "The rest of the states lies in shells that aren't named, such as most elements' outer s, or in no orbital, as between the atoms. Most metals' empty p shells aren't projected on, so their neighbours' counts and shares take in part of that weight."], "structure": {"cell": {"a": 3.77, "c": 18.681}, "sites": [["Zr", "2g", 0, 0.5, 0.1426], ["Zr", "2g", 0, 0.5, 0.6307], ["Cu", "1a", 0, 0, 0], ["Cu", "1b", 0.5, 0.5, 0], ["Cu", "1c", 0.5, 0.5, 0.5], ["As", "2e", 0, 0, 0.2555], ["As", "2f", 0.5, 0.5, 0.2549], ["As", "2g", 0, 0.5, 0.4211], ["As", "2g", 0, 0.5, 0.9112]], "relaxed_in": "r²SCAN", "starting_structure": "a calculated one, made by putting other elements into a structure from the Materials Project or the Crystallography Open Database and relaxing it with the learned potential PET-OMat"}, "values": {"filled_shells": {"Zr 4d": {"electrons_per_atom": 3.1, "centre_eV": -3.4, "lower_mark_eV": -8.9, "upper_mark_eV": -0.9}, "Cu 3d": {"electrons_per_atom": 9.7, "centre_eV": -3.75, "lower_mark_eV": -5.0, "upper_mark_eV": -2.4}, "As 4s": {"electrons_per_atom": 1.6, "centre_eV": -11.82, "lower_mark_eV": -14.0, "upper_mark_eV": -6.4}, "As 4p": {"electrons_per_atom": 3.7, "centre_eV": -4.2, "lower_mark_eV": -7.5, "upper_mark_eV": -1.5}}, "states_at_the_fermi_level_per_eV_per_atom": 0.32, "mean_states_per_eV_per_atom_in_ranges_from_the_fermi_level": {"−1.5 to 0 eV": 0.26, "−0.3 to 0 eV": 0.25, "0 to 0.3 eV": 0.3, "0 to 1.5 eV": 0.48}, "shares_at_the_fermi_level_percent": {"Zr 4d": 56, "As 4p": 27, "As 4s": 5, "Cu 3d": 4, "the rest": 8}, "states_at_the_fermi_level_per_eV_per_atom_of_its_element": {"Zr 4d": 0.66, "Cu 3d": 0.071, "As 4s": 0.029, "As 4p": 0.16}}, "ground_state": {"method": "r²SCAN", "program": "our DFT code", "energy_above_hull_meV_per_atom": 32, "magnetic_order": "none"}, "notes_on_the_results": {"notes": ["Within 1.5 eV of the Fermi level the density of states, per eV and atom and averaged over about 0.1 eV, is highest (0.85) at the upper end of that range. Within 1.5 eV of the Fermi level it is lowest (0.19) at −0.45 eV."]}, "run_times": {"this_property": ["Our DFT code, r²SCAN single point with density of states (15 atoms, 300 k-points, 1,156-point k-mesh for the density of states): 83 s on 16 vCPUs (Intel Xeon)."]}}